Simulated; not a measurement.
{"formula": "Pu(HPO3)2", "space_group": "P-3m1", "property": "altermagnetism and spin splitting", "method": {"name": "r²SCAN+rVV10", "program": "dft", "known_error": "Its classing of a given order agreed with a second analysis for all 137 antiferromagnets in our tests, so it is as sure as the calculated order and structure."}, "notes": ["These values belong to the calculated collinear order, which may well not be the real one, and another order would have others.", "The values leave out spin–orbit coupling.", "The remaining notes are on the crystal's structure and ground state.", "A partly filled 5f shell has several states in r²SCAN, and a calculation can end in one that is up to 0.1 eV per atom above the lowest, with another gap and another ranking of the magnetic orders.", "The moments on plutonium are the spins alone, without the orbital moment, which opposes the spin and is usually as large or larger. The real moments on plutonium, and their order, may be quite different, or they may vanish.", "r²SCAN puts the filled 5f levels of plutonium too high and the empty ones too low, so the real gap may be much wider than r²SCAN's, as it was by 1.5 to 2 eV in our tests of three dioxides.", "With spin–orbit coupling a gap in r²SCAN+rVV10 is usually too narrow, so it needn't be nearer the real one than the gap without.", "r²SCAN+rVV10 can choose the wrong magnetic order, or give one to a crystal that really has none."], "caution": "The crystal's structure or ground state is in some doubt; see the notes after the results.", "structure": {"cell": {"a": 5.716, "c": 5.206}, "sites": [["Pu", "1a", 0, 0, 0], ["H", "2d", "1/3", "2/3", 0.5894], ["P", "2d", "1/3", "2/3", 0.321], ["O", "6i", 0.1859, 0.8141, 0.2368]], "relaxed_in": "r²SCAN+rVV10", "starting_structure": "a calculated one, made by putting other elements into a structure from the Materials Project or the Crystallography Open Database and relaxing it with the learned potential PET-OMat"}, "values": {"is_altermagnet": false, "largest_spin_moment_within_a_sphere_μB": 3.54}, "ground_state": {"method": "r²SCAN+rVV10", "program": "dft", "energy_above_hull_meV_per_atom": 88, "magnetic_order": "antiferromagnetic", "kind_of_order_is_decided_in_this_method": false}, "notes_on_the_results": {"notes": ["In the calculated order, spins are opposed in all of the Pu–Pu pairs at 5.21 Å and in 2/3 at 5.72 Å. The real crystal's pattern can be another.", "It isn't an altermagnet, since a translation takes one spin's atoms to the other's, which makes the two spins' bands the same at every k-point. None of the orders that were searched is one.", "The remaining notes are on the crystal's structure and ground state.", "The crystal's relaxation moved far from the starting structure.", "The magnetic order is undecided, since the lowest states are too close to rank with confidence.", "The gap depends on the order: in r²SCAN+rVV10 and on the same k-points, another state, with a net moment of 4.0 μB per formula unit, has a gap that is 0.30 eV narrower.", "In its magnetic order, a distortion strains the crystal by up to 1.6% and shifts atoms by up to 0.08 Å, which is averaged out in the structure that is given."]}}